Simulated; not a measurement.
{"formula": "Cr3RuN", "space_group": "Pm-3m", "property": "plasma frequency and Fermi velocity", "method": {"name": "r²SCAN", "program": "The DFT code and BoltzTraP2 26.3.1", "known_error": "In our tests on 28 metals, its plasma frequencies missed the measured ones by 13% in the median and were mostly too high, most of all in the magnets Fe and FeSn, at 1.7 and 2.6 times the measured."}, "notes": ["BoltzTraP2 interpolated the bands from 189 irreducible k-points. The sums over the Fermi surface are at 300 K, without spin–orbit coupling, averaged over magnetic domains. The plasma frequency is Drude's, unscreened. All electrons are taken to have one mean free path λ, which isn't calculated. Correlations that make electrons heavier are left out.", "These are the figures of the magnetic order that is given, and can change much with that order.", "The remaining notes are on the crystal's structure and ground state.", "r²SCAN can give a metal moments that are too large, or that the real one lacks, and can choose the wrong order.", "r²SCAN puts the magnetic metals Cr, Fe and Co too low in energy beside many of their compounds, so this crystal's energy above the hull may be too high."], "caution": "The crystal's structure or ground state is in some doubt; see the notes after the results.", "values": {"plasma_frequency_eV": 3.5, "rms_fermi_velocity_1e5_m_per_s": 2.48, "resistivity_times_mean_free_path_1e-16_ohm_m2": 10.8}, "structure": {"cell": {"a": 3.892}, "sites": [["Cr", "3c", 0, 0.5, 0.5], ["Ru", "1a", 0, 0, 0], ["N", "1b", 0.5, 0.5, 0.5]], "relaxed_in": "r²SCAN", "starting_structure": "a calculated one from the Alexandria database"}, "ground_state": {"method": "r²SCAN", "program": "dft", "energy_above_hull_meV_per_atom": 192, "magnetic_order": "antiferromagnetic"}, "notes_on_the_results": {"notes": ["On their own k-mesh, these sums have 0.90 states per eV and atom at the Fermi level.", "The remaining notes are on the crystal's structure and ground state.", "In its magnetic order, a distortion strains the crystal by up to 1.1%, which is averaged out in the structure that is given."]}, "run_times": {"this_property": ["r²SCAN single point with band energies, 3 runs (10 atoms, 9×9×9 k-mesh, spin-polarised): from 10 s (bands at 77 k-points) to 22 s (bands at 320 k-points) on 16 vCPUs, summing to 43 s.", "BoltzTraP2, band interpolation and Boltzmann transport, 2 runs (10 atoms, 18 bands): 7 s (77 irreducible k-points) and 9 s (189 irreducible k-points) on 4 vCPUs.", "Together these used 13 vCPU-minutes."]}}